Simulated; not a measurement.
{"formula": "K3NpO2F5", "space_group": "I4_1/amd", "property": "orbital make-up of the electronic states", "method": {"name": "r²SCAN+U (U = 1 eV on Np), with Löwdin's projections of the states", "program": "dft", "known_error": "We haven't tested it with a U on an f shell, and without a U another choice of orbitals often changes a share by 10 to 60% of itself, and typically moves a centre by 0.1 eV, or by 0.3 for an early metal's d and 0.7 for a metal's p."}, "notes": ["The DFT code projects the states on free atoms' orbitals, made orthogonal by Löwdin's method, and our own script averages over energy, so counts and shares are approximate.", "A shell's centre is the mean energy of the middle 80% of its filled states, over all its element's atoms, and its marks are the means around their 10% and 90% points. Its count includes its share of the bonds, so a formally empty shell has one too.", "What a shell has below the lowest energy that is counted, as in the 2s bands of N, O and F, is left out, so its count can be short.", "Energies are from the valence-band top, and states are counted down to −12 eV, or −17 for K 3p. A shell may have gaps between its marks, so its centre is a mean and needn't be a level. Weight in a distant band can pull a mark far out, and the centre too.", "The U lowers the filled states of the shell that it acts on and raises the empty ones, so these figures depend on its size.", "In reality the 5f states of Np are much changed by spin–orbit coupling and by correlation, which are left out, so their figures are only a rough guide.", "The shares of the highest filled and the lowest empty state are means over any states that are degenerate with them. Those within 0.3 eV can differ, since a flatter band nearby can outweigh that state.", "The rest of the states lies in shells that aren't named, such as most elements' outer s, or in no orbital, as between the atoms. Most metals' empty p shells aren't projected on, so their neighbours' counts and shares take in part of that weight.", "The d shell of Np is wide enough to take in part of the neighbours' states, so its weight in the filled states can be too high.", "The remaining notes are on the crystal's structure and ground state.", "The ground state's moments on neptunium are the spins alone, without the orbital moments that spin–orbit coupling brings. The real moments on neptunium, and their order, may be quite different, or they may vanish.", "With spin–orbit coupling a gap in r²SCAN+U is usually too narrow, so it needn't be nearer the real one than the gap without.", "r²SCAN+U can choose the wrong magnetic order, or give one to a crystal that really has none."], "caution": "The crystal's structure or ground state is in some doubt; see the notes after the results.", "values": {"filled_shells": {"K 3p": {"electrons_per_atom": 6.0, "centre_eV": -10.99, "lower_mark_eV": -11.2, "upper_mark_eV": -10.5}, "Np 6d": {"electrons_per_atom": 1.5, "centre_eV": -3.48, "lower_mark_eV": -3.7, "upper_mark_eV": -2.9}, "Np 5f": {"electrons_per_atom": 3.5, "centre_eV": -1.64, "lower_mark_eV": -2.9, "upper_mark_eV": 0.0}, "O 2p": {"electrons_per_atom": 4.3, "centre_eV": -2.48, "lower_mark_eV": -3.6, "upper_mark_eV": -1.4}, "F 2p": {"electrons_per_atom": 5.6, "centre_eV": -2.38, "lower_mark_eV": -3.5, "upper_mark_eV": -1.4}}, "shares_within_0.3_eV_of_the_valence_band_top_percent": {"Np 5f": 89, "F 2p": 10, "the rest": 1}, "shares_within_0.3_eV_of_the_conduction_band_bottom_percent": {"Np 5f": 91, "F 2p": 7, "O 2p": 1, "the rest": 1}, "shares_of_the_highest_filled_state_percent": {"Np 5f": 88, "F 2p": 11, "the rest": 1}, "shares_of_the_lowest_empty_state_percent": {"Np 5f": 88, "F 2p": 8, "O 2p": 1, "Np 6d": 1, "the rest": 2}, "other_spins_edge_below_the_valence_band_top_eV": 0.69, "other_spins_edge_above_the_conduction_band_bottom_eV": 0.29, "top_and_bottom_have_opposite_spins": false}, "structure": {"origin_choice": 2, "cell": {"a": 9.174, "c": 18.073}, "sites": [["K", "4a", 0, 0.75, 0.125], ["K", "4b", 0, 0.25, 0.375], ["K", "16f", 0.2061, 0, 0], ["Np", "8e", 0, 0.25, 0.1477], ["O", "16h", 0, 0.0546, 0.6012], ["F", "8e", 0, 0.25, 0.0197], ["F", "16h", 0, 0.0182, 0.1034], ["F", "16h", 0, 0.1021, 0.2462]], "relaxed_in": "r²SCAN+U (U = 1 eV on Np)", "starting_structure": "a calculated one from the Materials Project"}, "ground_state": {"method": "r²SCAN+U", "program": "dft", "energy_above_hull_meV_per_atom": 0, "magnetic_order": "ferromagnetic", "kind_of_order_is_decided_in_this_method": false}, "notes_on_the_results": {"notes": ["The highest energy at which K 3p holds most of the states is −10.42 eV, and the next band begins 6.40 eV above that.", "The remaining notes are on the crystal's structure and ground state.", "The magnetic order is undecided, since the lowest states are too close to rank with confidence.", "The electrons with a U may settle in several states, and this is the lowest that a search found in this cell.", "The ground state's band edges weren't searched for again with spin–orbit coupling, so its gap with that may be too wide."]}, "run_times": {"this_property": ["r²SCAN+U single point with density of states (44 atoms, 3×3×3 k-mesh, 7×7×7 k-mesh for the density of states, spin-polarised): 2.4 min on 16 vCPUs (AMD EPYC)."]}}